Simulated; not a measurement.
{"film": "amorphous SnO₂", "defect": "an oxygen vacancy", "series": "Oxygen vacancies in amorphous SnO₂, from site to site", "method": "Plane-wave PAW DFT in our DFT code, at the one k-point (¼, ¼, ¼) and at the film's own fixed lattice. r²SCAN found the structures, with the middle of a smooth cutoff at 330 eV in the searches and then at 540 eV. HSE06, DD-PBE0 and HISS are single points at those structures, at 510 eV. DD-PBE0 has 1/ε∞ = 0.259 of exact exchange, by the film's calculated ε∞, and HISS is a double range-separated hybrid. An even number of electrons was relaxed without spin, and then tested for a lower magnetic state in r²SCAN, but in the hybrids only at saddles with a narrow gap. \"HSE06, relaxed\" is no single point, but has each structure converged again in HSE06. At each charge DFT relaxed starting structures about the site, and for a full shell that stayed there a learned potential proposed more. The lowest form at the site was taken, which needn't be the lowest in the cell. Where hops were searched, it then settled, step by step, into any lower minimum that it reaches with its electrons kept, either over less than 0.2 eV or, if that minimum is no hop away, by a way no higher than its lowest hop. Values are for the settled form unless they say otherwise. A vacancy lies at that O site of the perfect film which is left over when all O are matched to those by the least movement, so it can move while trapped electrons stay on some of the same metals. An ionised one often settles at another site, and its main level then includes that move. Annealing, which wasn't done, would let an ionised one find lower sites and the glass close up further about it, and so raise its levels. Where no other start held two electrons, some moved metals or an O by 1 to 3 Å to make room for them, and how fast such a form arises is unknown. A formation energy has the Fermi level at the conduction edge, counts O from ½O₂ and H from ½H₂ at rest, and has Kumagai and Oba's correction for a charge's images. A level (q/q′) is the Fermi level at which those charges tie. Levels are counted from the same method's conduction edge in the perfect cell, with its atoms at rest, so a negative one is in the gap and a positive one in the band. That edge is at Γ, from a 2×2×2 mesh. Electrons that spread over more than a quarter of the atoms are the band's, and give no value. Atoms' shares and charges, lengths and harmonic wavenumbers are r²SCAN's. A free energy adds the ideal gas and three modes for each atom that comes or goes, and no other change in the film's vibrations or edges. To see whether the glass itself had relaxed, each full shell's form was undone, with any missing O put back in the best of up to 25 holes. A form one hop away wasn't, and may include such a gain. It's the end of one of the lowest few hops, and others may end lower. A metal counts as bonded to O and to H within 2.6 and 2.35 Å for Sn. A bond to O is broken or made if it passes that by 0.15 Å on both sides. Coordinates are in Å from the O, the vacant site, the H or the middle of two H.", "film's_making": "The film is modelled by 6 cubic and periodic cells of 156 atoms, with no surface and no hydrogen of their own. They're fully oxidised (Sn at +4), so no cation dopes them, and they have no carriers. A learned potential cooled each from a melt, at 30 K/ps from 1,900 to 700 K, at no pressure. r²SCAN relaxed the cells to zero pressure, though a cube keeps a shear stress, mostly of 1 to 2 GPa, and aged them: it put a vacancy (neutral, and +2) or a proton at each O, or a hydride beside each metal atom, relaxed, undid that and relaxed again, and kept forms that were over 0.04 eV lower with no O–O or metal–metal bond. A wider search can still find lower ones. A sputtered or ALD film isn't made so, and its structure may differ.", "known_errors": "A random sample of defects was repeated, across some tens of amorphous oxides of In or Sn with various other cations. At the same structures, 34 r²SCAN levels differed in VASP by 0.03 eV, and 70 formation energies by 0.05 (root mean squares; 2 and 4% of the gap). From each method's conduction edge, 136 levels lay on average 0.53 eV higher in r²SCAN than in the RPA with G₀W₀'s edge, and 0.38 higher in HSE06 (20 and 14% of G₀W₀'s gap). DD-PBE0's and HISS's differed from the RPA's by 2 and 4% of it (root mean squares), though their gaps are 19 and 23% wider. None of those was a one-electron level, or that of a hydroxyl's own search. The following tests are of the same methods in amorphous In–Ga–Zn oxides, and not in this film. At 34 sites r²SCAN's search was repeated with twice the effort and another seed. Of their 60 forms, 49 kept their energy within 0.05 eV. Seven came out lower, by up to 0.4 eV (about 30% of r²SCAN's gap), and four higher, by up to 0.75. Forms in five compositions were relaxed again in cells eight times as large, in r²SCAN at the lower cutoff and with no new search. Some bare vacancies then gave their electrons to the band, and fell by 0.4 to 1.5 eV (30% of r²SCAN's gap or more), so the small cell can hold forms that a film wouldn't. They were all three neutral ones whose filled level lay within 0.3 eV of the conduction edge, three of 13 from there to 0.7, and seven of nine at +1 within 0.6, but none of 13 deeper forms. With electrons kept at the defect, 39 levels moved by 0.05 eV (root mean square; 4% of that gap), and 81 formation energies by 0.06, but 20 others, in which more than five atoms move over 0.5 Å, by 0.18 (15%). Where the ionised vacancy barely stays at its site, how far it settles depends on the search. ", "lab_check": "Nothing that this method gives for defects in this film has been checked against measurements. Against six measured amorphous oxides with Sn or Mg, HSE06's gaps were on average 31% too narrow, and HISS's and DD-PBE0's 12 and 15% off (root mean squares). What follows is of the same method in oxides of In, Ga and Zn alone. We found no measured thermodynamic level or formation energy of this defect in an amorphous film, so those and their trends with composition are unchecked. In crystalline ZnO, each method makes the vacancy deep, with no stable +1 charge, as is observed. Its filled level's depth there was 32% (1.0 eV) less than its absorption peak's energy in HSE06, which misses our bar of 0.8 eV, and 9 to 11% less in DD-PBE0 and HISS. With no bar set, 53 neutral vacancies' filled levels in amorphous InGaZnO₄ were compared with the mean optical depths of states in two sorts of transistor, which were put down to vacancies only by comparison with DFT. On average HSE06's were 17 and 31% too shallow, DD-PBE0's 36 and 13% too deep, and HISS's within 15%. HSE06's gap of amorphous InGaZnO₄ is 21% under measured ones, and DD-PBE0's and HISS's are 8 to 9% over.", "cell": {"atoms": "Sn52 O104", "side_Å": 12.57, "film's_density_g/cm³": 6.41}, "site": "cell 5, site 112 (Sn3), an O that was chosen at random, apart from its cell's others", "that_O_in_the_perfect_film": {"its_metals_(and_how_many_O_each_has)": "Sn at 1.97 Å (5 O), Sn at 2.07 Å (6 O), Sn at 2.09 Å (5 O)", "Bader_charge_e": -1.27, "electron's_potential_energy_over_the_mean_at_O_eV": -0.75, "atoms_within_3.5_Å_xyz": "O 0.00 0.00 0.00; Sn 0.53 -1.28 1.40; Sn 1.00 0.17 -1.81; Sn -2.03 0.11 -0.52; O -0.99 -0.26 -2.29; O 1.07 -2.53 -0.06; O -2.33 0.37 1.44; O -0.05 2.29 1.57; O -1.81 2.10 -0.62; O 0.90 2.20 -1.59; O -1.61 -2.44 0.18; O 2.34 -0.53 1.84; O 2.90 0.13 -1.16; Sn -0.02 3.22 -0.12; O 0.13 -0.25 3.28"}, "cell's_gap_eV": {"r²SCAN": 1.01, "HSE06": 2.04, "DD-PBE0": 2.82, "HISS": 3.04, "HSE06, relaxed": 2.14}, "calculated_static_permittivity_in_the_correction": 13.4, "charges": [{"charge": "+2", "starting_structures": "22, of which 22 went to another place or bonding", "has_settled_at_another_O_site": {"its_metals_(and_how_many_O_each_has)": "Sn at 1.98 Å (5 O), Sn at 2.02 Å (6 O), Sn at 2.55 Å (6 O)", "Bader_charge_e": -1.28, "electron's_potential_energy_over_the_mean_at_O_eV": 0.1}, "from_the_chosen_site_Å": 2.74, "film's_change": {"furthest_move": "O by 2.37 Å", "move_over_0.5_Å": "16 O and 4 Sn", "bonds_broken": "8 Sn–O", "bonds_made": "11 Sn–O"}, "atoms_within_3.5_Å_xyz": "Sn 1.17 -1.94 0.49; O -0.95 2.15 -0.16; O -2.52 -0.34 0.33; O 2.01 -1.13 -1.13; O -0.56 -2.49 -0.49; Sn -1.96 -1.22 -1.34; O 2.00 -0.72 1.91; O 0.84 1.10 -2.63; O -0.98 0.10 2.88; Sn -0.94 2.39 1.81; O -1.02 -0.64 -2.96; O 0.93 2.22 2.26; Sn 0.15 2.80 -1.76; O 0.32 -2.66 2.15", "formation_energy_eV": {"r²SCAN": 1.84, "HSE06": 1.7, "DD-PBE0": 2.39, "HISS": 2.49}, "of_which_the_images'_correction_in_r²SCAN_eV": 0.1, "a_lower_form_one_hop_away": {"hop": "the vacancy moves", "barrier_in_r²SCAN_eV": 0.79, "formation_energy_eV": {"r²SCAN": 1.39, "HSE06": 1.32, "DD-PBE0": 2.01, "HISS": 2.25, "HSE06, relaxed": 1.48}}, "formation_energy_at_the_chosen_site,_before_it_settles_eV": {"r²SCAN": 3.56, "HSE06": 3.83, "DD-PBE0": 4.56, "HISS": 5.29, "HSE06, relaxed": 4.0}}, {"charge": "+1", "starting_structures": "5, of which 2 gave electrons to the conduction band", "trapped_electrons": {"of_the_highest_filled_level": "Sn with 5 O has 24% (and gains 0.45 e), Sn with 5 O has 7% (and gains 0.19 e)", "closest_of_those_metals": "Sn–Sn at 3.25 Å, against 3.49 in the perfect film"}, "film's_change": {"furthest_move": "O by 1.59 Å", "move_over_0.5_Å": "4 O and 1 Sn", "bonds_broken": "2 Sn–O", "bonds_made": "4 Sn–O"}, "trapped_electrons'_Kohn–Sham_level_eV": {"r²SCAN": -0.74, "HSE06": -1.29, "DD-PBE0": -2.02, "HISS": -1.94, "HSE06, relaxed": -1.34}, "formation_energy_eV": {"r²SCAN": 3.5, "HSE06": 3.46, "DD-PBE0": 3.83, "HISS": 4.23, "HSE06, relaxed": 3.54}, "of_which_the_images'_correction_in_r²SCAN_eV": 0.05}, {"charge": "0", "starting_structures": "28, of which 6 gave electrons to the conduction band", "trapped_electrons": {"of_the_highest_filled_level": "Sn with 5 O has 16% (and gains 0.64 e), Sn with 4 O has 10% (and gains 0.47 e)", "closest_of_those_metals": "Sn–Sn at 2.95 Å, against 3.49 in the perfect film"}, "film's_change": {"furthest_move": "O by 1.48 Å", "move_over_0.5_Å": "4 O and 1 Sn", "bonds_broken": "2 Sn–O", "bonds_made": "4 Sn–O"}, "atoms_within_3.5_Å_xyz": "Sn 0.31 -1.16 1.23; O 1.79 0.05 -0.17; Sn -1.91 0.04 -0.29; Sn 1.13 0.21 -1.97; O -0.81 -0.26 -2.15; O 0.02 2.02 1.51; O -1.68 2.03 -0.55; O 0.83 -2.68 -0.04; O 1.01 2.21 -1.65; O -2.43 0.63 1.67; O 2.16 -0.87 2.09; Sn 0.19 3.18 -0.06; O -1.83 -2.72 0.32; O 0.02 -0.17 3.46", "trapped_electrons'_Kohn–Sham_level_eV": {"r²SCAN": -0.88, "HSE06": -1.52, "DD-PBE0": -2.25, "HISS": -2.16, "HSE06, relaxed": -1.7}, "formation_energy_eV": {"r²SCAN": 3.01, "HSE06": 2.63, "DD-PBE0": 2.65, "HISS": 2.82, "HSE06, relaxed": 2.67}}], "level_(+2/0)_from_the_conduction_edge_eV": {"r²SCAN": 0.58, "HSE06": 0.46, "DD-PBE0": 0.13, "HISS": 0.16}, "that_level_with_the_lower_forms_one_hop_away_eV": {"r²SCAN": 0.81, "HSE06": 0.66, "DD-PBE0": 0.32, "HISS": 0.28, "HSE06, relaxed": 0.59}, "stable_charge_at_the_conduction_edge,_before_any_hop": {"r²SCAN": "+2", "HSE06": "+2", "DD-PBE0": "+2", "HISS": "+2"}, "those_methods_agree_on_it": true, "levels_with_every_charge_at_the_chosen_site_eV": {"(+2/0)": {"r²SCAN": -0.27, "HSE06": -0.6, "DD-PBE0": -0.96, "HISS": -1.23, "HSE06, relaxed": -0.67}, "(+2/+1)": {"r²SCAN": -0.06, "HSE06": -0.38, "DD-PBE0": -0.74, "HISS": -1.05, "HSE06, relaxed": -0.46}, "(+1/0)": {"r²SCAN": -0.49, "HSE06": -0.82, "DD-PBE0": -1.18, "HISS": -1.41, "HSE06, relaxed": -0.87}}, "correlation_energy_U_there,_the_second_electron's_level_less_the_first's_eV": {"r²SCAN": -0.43, "HSE06": -0.45, "DD-PBE0": -0.45, "HISS": -0.36, "HSE06, relaxed": -0.41}, "notes": ["At charge +2, relaxing in HSE06 led to another structure, with a move of 0.7 Å, so that has no value.", "At charge +2, the film doesn't go back once the defect is undone, but in r²SCAN stays 0.51 eV over where it began.", "At charge +1, the program warns of unconfirmed_state in r²SCAN, HSE06, DD-PBE0 and relaxed HSE06."], "note_on_the_runs": "A run of rough relaxations has up to four, with the time of all and the steps of the longest.", "run_times": ["rough r²SCAN relaxations of a search, in our DFT code, 48 runs (155 to 156 atoms): 70 to 3,006 s each on 4 vCPUs (AMD EPYC, Intel Xeon).", "relaxations with a learned potential, and not DFT (155 atoms): 8 s on one shared H100.", "r²SCAN relaxation and single point, in our DFT code, 6 runs (155 to 156 atoms): 148 to 733 s each on 8 vCPUs (AMD EPYC, Intel Xeon).", "single points in HSE06, DD-PBE0, HISS, with the search for lower states, in our DFT code, 5 runs (155 to 156 atoms): 37 to 162 s each on one H100.", "HSE06 relaxation and single point, in our DFT code, 5 runs (155 to 156 atoms): 21 to 65 s each on one H100.", "the molecule O₂ in each method, in our DFT code (2 atoms): 82 s on one H200.", "r²SCAN force constants by finite differences, in our DFT code (156 atoms): 208 s on 8 vCPUs (AMD EPYC).", "single points in r²SCAN, HSE06, DD-PBE0, HISS, with the search for lower states, in our DFT code (156 atoms): 104 s on one H100.", "single points in HSE06, with the search for lower states, in our DFT code (156 atoms): 41 s on one H100."]}